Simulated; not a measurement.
{"material": "Al0.75Sc0.25N with Mg on 8.33% of the cation sites and Zr on 8.33% of the cation sites, stress-free", "series": ["Wurtzites with 4 Mg on cation sites and 4 Zr on cation sites, in a cell of 48 formula units, stress-free: the host changes", "Al0.75Sc0.25N with 4 Mg on cation sites and 4 X on cation sites, in a cell of 48 formula units, stress-free: the element X changes", "Al0.75Sc0.25N with n Mg on cation sites and n Zr on cation sites, in a cell of 48 formula units, stress-free: the number n changes", "Al0.75Sc0.25N with 4 X on cation sites and 4 Zr on cation sites, in a cell of 48 formula units, stress-free: the element X changes"], "method": "Plane-wave PAW DFT in our DFT code, with static nuclei, in a neutral periodic cell of 48 formula units, Al28Sc12Zr4Mg4N48. Structures were searched with the learned potential PET-MAD, which also proposed the steps, and relaxed on r²SCAN+rVV10's forces at the k-point (¼, ¼, ¼). Values in r²SCAN, PBEsol and LDA are each relaxed again in that functional, on its own lattice, and HSE06's are single points on the r²SCAN+rVV10 structures. Energies, gaps and charges are taken on four k-points that include Γ, after a search for lower electronic states, which also tries spin in the main method, and in the others if the gap is narrow. A gap is between the last filled and the first empty level there, a defect's included. The smooth cutoff is centred at 570 eV, or 510 eV in HSE06. The cell's size and c/a are free, and it keeps its hexagonal shape. The cations are in one fixed quasi-random arrangement. Coordinations are Hoppe's effective ones, with their weighted bond lengths. The dopants' and vacancies' sites aren't searched again in the reversed state, so it can differ in energy. Uniform reversal is a climbing elastic band on which the columns of atoms along c are held in step. The atoms are otherwise free. A barrier is its top over the starting state. That top wasn't tested for a second unstable direction, so a lower way may lie beside it. The polarisation is half the charge that a reversal moves along c, by Berry phases. Those phases, and the images' and the reversed state's energies, are at (¼, ¼, ¼). The steepest slope is the field along c at which the band's own path would run downhill throughout. Nothing is relaxed in a field, so it only estimates the intrinsic coercive field. Real films switch by nuclei and moving walls, at lower fields. The free path holds no atoms, and its barrier depends on the cell's size. It was searched with PET-MAD, on which its way between the saddles rests. The other methods have only the saddle that is highest in the main one.", "known_errors": ["The checks against measurements give mean differences, for r²SCAN+rVV10 unless another method is named. Our marks were set beforehand. A value's is in brackets, and changes between compositions or stresses have to be within 50% of their size, with 80% going the right way.", "The polarisation, against the remanent one of AlScN, AlBN, AlYN, AlGdN, GaScN and ZnMgO films: 7% off on 15 values (mark 10%); the changes are 37% off; 6 of 6 go the right way. This met our marks.", "The steepest slope of a uniform reversal's energy against its polarisation, in stress-free cells, against alloy films' coercive fields: 4.0 times as large on 9 values (mark 50%). This missed our marks. In clamped AlScN it's 6 times. Films switch by nuclei and moving walls.", "That slope's relative changes, against those of coercive fields: the changes are 39% off; 12 of 14 go the right way. This met our marks.", "Barriers have no measured values. Other dopants weren't checked, nor the effects of vacancies.", "VASP's r²SCAN+rVV10 differs by 1% on 6 barriers (of 228 meV per formula unit on average).", "In undoped crystals, on 24 barriers (of 409 meV per formula unit on average), the differences from the RPA are 3% for r²SCAN+rVV10, 4% for r²SCAN, 8% for PBEsol, 4% for LDA and 2% for HSE06.", "The free path is searched twice, the second time harder, and the lower sound one is kept. ", "Our DFT code warns that the Berry phases' mesh is coarse, but 2×2×4 k-points changed 7 polarisations by 0.2% at most.", "Another quasi-random arrangement of the dopants changed 12 uniform barriers by 4% on average, and 19 meV per formula unit at most."], "starting_state": {"r²SCAN+rVV10": {"a_A": 3.301, "c_A": 4.995, "c_over_a": 1.513, "mean_u": 0.3985, "least_and_most_buckling_of_a_column_A": [0.32, 0.64], "volume_per_cation_site_A3": 23.57, "by_element": {"Al": {"coordination": 3.9, "bond_A": 1.906, "bader_charge_e": 2.49}, "Zr": {"coordination": 4.0, "bond_A": 2.06, "bader_charge_e": 2.29}, "Sc": {"coordination": 4.0, "bond_A": 2.085, "bader_charge_e": 1.89}, "Mg": {"coordination": 3.9, "bond_A": 2.073, "bader_charge_e": 1.7}, "N": {"coordination": 3.7, "bond_A": 1.959, "bader_charge_e": -2.26}}}, "gap_eV": {"r²SCAN+rVV10": 2.61, "HSE06": 3.42}}, "uniform_reversal": {"by the layered hexagonal structure": {"motion": "Each buckled layer flattens, and buckles the other way.", "barrier_meV_per_formula_unit": {"r²SCAN+rVV10": 54.5, "r²SCAN": 63.5, "PBEsol": 28.7, "LDA": 22.3, "HSE06": 51.9}, "polarisation_uC_per_cm2": {"r²SCAN+rVV10": 103.9, "r²SCAN": 105.3, "PBEsol": 100.4, "LDA": 99.3}, "steepest_slope_as_a_field_there_and_back_MV_per_cm": {"r²SCAN+rVV10": [9.3, 8.1], "r²SCAN": [10.3, 9.3], "PBEsol": [5.9, 4.9], "LDA": [5.1, 3.9]}, "reversed_state's_energy_meV_per_formula_unit": {"r²SCAN+rVV10": 5.0, "r²SCAN": 5.1, "PBEsol": 4.6, "LDA": 4.3}, "r²SCAN+rVV10": {"anions'_mean_travel_against_the_cations_A": 1.01, "effective_charge_of_an_anion_over_that_travel_e": -3.03, "images": {"charge_switched_uC_per_cm2": [0.0, 7.4, 16.5, 28.6, 45.7, 68.3, 104.6, 137.6, 160.5, 177.9, 190.5, 200.3, 207.9], "energy_meV_per_formula_unit": [0.0, 4.7, 16.4, 32.3, 47.6, 53.8, 50.7, 54.0, 48.2, 34.6, 20.2, 9.2, 5.0], "largest_force_left_eV_per_A": 0.07}}, "top": {"r²SCAN+rVV10": {"a_A": 3.434, "c_A": 4.426, "c_over_a": 1.289, "mean_u": 0.5302, "least_and_most_buckling_of_a_column_A": [-0.17, -0.08], "volume_per_cation_site_A3": 22.6, "by_element": {"Al": {"coordination": 4.1, "bond_A": 1.95, "bader_charge_e": 2.5}, "Zr": {"coordination": 4.6, "bond_A": 2.098, "bader_charge_e": 2.31}, "Sc": {"coordination": 4.7, "bond_A": 2.113, "bader_charge_e": 1.89}, "Mg": {"coordination": 4.6, "bond_A": 2.111, "bader_charge_e": 1.7}, "N": {"coordination": 4.2, "bond_A": 2.005, "bader_charge_e": -2.27}}}, "gap_eV": {"r²SCAN+rVV10": 1.82, "HSE06": 2.56}}}}, "lowest_free_path_found": {"search": "PET-MAD relaxed 10 paths, towards 1 reversed state. The one that was kept, by its r²SCAN+rVV10 top, began as the route by the layered hexagonal structure, taken as a moving front. It has 2 high summits in PET-MAD, of which r²SCAN+rVV10 refined 1.", "barrier_meV_per_formula_unit": {"r²SCAN+rVV10": 47.5, "PBEsol": 18.8, "LDA": 11.7, "HSE06": 44.6}, "r²SCAN+rVV10": {"barrier_eV_per_cell": 2.28, "barrier_over_the_lowest_uniform_one": 0.87, "columns_at_the_top": {"under a fifth of the way": 0, "on their way": 24, "over four fifths of the way": 0}}, "top": {"r²SCAN+rVV10": {"a_A": 3.44, "c_A": 4.404, "c_over_a": 1.28, "mean_u": 0.5135, "least_and_most_buckling_of_a_column_A": [-0.24, 0.2], "volume_per_cation_site_A3": 22.57, "by_element": {"Al": {"coordination": 4.2, "bond_A": 1.951, "bader_charge_e": 2.5}, "Zr": {"coordination": 4.7, "bond_A": 2.101, "bader_charge_e": 2.32}, "Sc": {"coordination": 4.8, "bond_A": 2.12, "bader_charge_e": 1.89}, "Mg": {"coordination": 4.8, "bond_A": 2.128, "bader_charge_e": 1.7}, "N": {"coordination": 4.3, "bond_A": 2.01, "bader_charge_e": -2.27}}}, "gap_eV": {"r²SCAN+rVV10": 1.81, "HSE06": 2.56}}}, "changes": {"from": "AlN with Sc on 25% of the cation sites, stress-free", "the barrier to uniform reversal by the layered hexagonal structure, in meV per formula unit": {"r²SCAN+rVV10": -62.9, "r²SCAN": -63.3, "PBEsol": -56.7, "LDA": -57.5, "HSE06": -63.4, "methods_agree_on_the_sign": "yes"}, "the barrier on the lowest free path found, in meV per formula unit": {"r²SCAN+rVV10": -27.7, "PBEsol": -52.6, "LDA": -61.7, "HSE06": -27.7, "methods_agree_on_the_sign": "yes among these, but there is no value in r²SCAN"}, "the polarisation that reverses by the layered hexagonal structure, in μC/cm²": {"r²SCAN+rVV10": -13.0, "r²SCAN": -12.0, "PBEsol": -15.2, "LDA": -17.3, "methods_agree_on_the_sign": "yes"}}, "r²SCAN+rVV10_structure_at_the_top_by_the_layered_hexagonal_structure": {"cell_A": [[10.301, 0.0, 0.0], [0.0, 11.895, 0.0], [0.0, 0.0, 8.852]], "fractional_positions": {"Al": "0.9959 0.9982 0.9676; 0.1588 0.2461 0.9669; 0.9971 0.1589 0.2049; 0.1688 0.4135 0.2039; 0.9967 0.9984 0.4625; 0.9929 0.1561 0.7254; 0.9961 0.5051 0.9909; 0.1601 0.9233 0.2186; 0.0012 0.5060 0.4435; 0.1605 0.7544 0.4581; 0.9980 0.6770 0.7091; 0.1574 0.9182 0.7122; 0.3323 0.1676 0.2078; 0.4967 0.4114 0.2086; 0.5080 0.2507 0.4582; 0.3382 0.5020 0.9694; 0.5018 0.7538 0.9758; 0.5040 0.9217 0.2217; 0.4985 0.7521 0.4559; 0.5041 0.9202 0.7088; 0.8384 0.2424 0.9701; 0.6721 0.1594 0.2290; 0.8328 0.2419 0.4617; 0.6712 0.1579 0.7023; 0.8372 0.7566 0.9792; 0.8349 0.9203 0.2320; 0.6636 0.4965 0.4523; 0.8379 0.9211 0.6976", "Zr": "0.1592 0.2474 0.4648; 0.1579 0.4237 0.7352; 0.8375 0.4120 0.7208; 0.6723 0.6761 0.7208", "Sc": "0.1530 0.7528 0.9759; 0.3291 0.9944 0.9718; 0.5097 0.2462 0.9806; 0.3328 0.9953 0.4668; 0.3369 0.1648 0.7272; 0.5063 0.4109 0.7260; 0.3315 0.6704 0.2175; 0.3372 0.4998 0.4653; 0.3303 0.6804 0.7184; 0.6753 0.9955 0.9724; 0.8351 0.4056 0.2163; 0.6681 0.6716 0.2166", "Mg": "0.9977 0.6726 0.2248; 0.6690 0.9982 0.4644; 0.6680 0.5016 0.9828; 0.8391 0.7533 0.4560", "N": "0.0013 0.0044 0.2327; 0.1614 0.2480 0.2233; 0.9900 0.1586 0.4880; 0.1528 0.4198 0.4839; 0.9989 0.9998 0.7335; 0.1485 0.2463 0.7377; 0.9992 0.1633 0.9788; 0.1659 0.4162 0.9816; 0.0132 0.4942 0.2248; 0.1667 0.7656 0.2338; 0.0106 0.6601 0.4847; 0.1531 0.9154 0.4808; 0.9950 0.5183 0.7443; 0.1531 0.7606 0.7296; 0.9852 0.6613 0.9809; 0.1520 0.9245 0.9863; 0.3308 0.0062 0.2296; 0.4985 0.2460 0.2323; 0.3417 0.1772 0.4811; 0.5108 0.4097 0.4810; 0.3309 0.9900 0.7282; 0.5171 0.2380 0.7339; 0.3209 0.1734 0.9822; 0.4910 0.4188 0.9838; 0.3312 0.4854 0.2286; 0.4980 0.7633 0.2304; 0.3320 0.6773 0.4786; 0.5004 0.9070 0.4798; 0.3329 0.5024 0.7363; 0.5028 0.7651 0.7384; 0.3407 0.6632 0.9802; 0.4994 0.9096 0.9886; 0.6663 0.9999 0.2306; 0.8395 0.2332 0.2378; 0.6681 0.1759 0.4727; 0.8389 0.4157 0.4772; 0.6693 0.9987 0.7271; 0.8328 0.2337 0.7300; 0.6846 0.1690 0.9957; 0.8499 0.4032 0.9806; 0.6567 0.4894 0.2319; 0.8313 0.7628 0.2259; 0.6519 0.6575 0.4801; 0.8440 0.9227 0.4768; 0.6738 0.5007 0.7340; 0.8442 0.7632 0.7383; 0.6672 0.6794 0.9784; 0.8474 0.9143 0.9898"}}, "notes_on_the_results": {"doubts": ["In r²SCAN no saddle was found near the free path's top, so it has no value there."]}, "run_times": ["one route's r²SCAN+rVV10 relaxations and elastic bands in our DFT code, with starts and steps from PET-MAD (96 atoms): 658 s on 8 vCPUs (AMD EPYC 9755).", "a search for paths with PET-MAD, and its r²SCAN+rVV10 saddles in our DFT code, 2 runs (96 atoms): 2,564 to 7,278 s each on 16 vCPUs (AMD EPYC 9755).", "r²SCAN+rVV10 single points in our DFT code, with a search for lower electronic states and Bader charges (96 atoms): 718 s on 8 vCPUs (AMD EPYC 9755).", "the phases, bands and saddle relaxed again in r²SCAN, in our DFT code, with steps from PET-MAD (96 atoms): 567 s on 8 vCPUs (AMD EPYC 9755).", "r²SCAN single points in our DFT code, with a search for lower electronic states (96 atoms): 334 s on 8 vCPUs (AMD EPYC 9755).", "the phases, bands and saddle relaxed again in PBEsol, in our DFT code, with steps from PET-MAD (96 atoms): 420 s on 8 vCPUs (AMD EPYC 9755).", "PBEsol single points in our DFT code, with a search for lower electronic states (96 atoms): 69 s on 8 vCPUs (AMD EPYC 9755).", "the phases, bands and saddle relaxed again in LDA, in our DFT code, with steps from PET-MAD (96 atoms): 721 s on 8 vCPUs (AMD EPYC 9755).", "LDA single points in our DFT code, with a search for lower electronic states (96 atoms): 74 s on 8 vCPUs (AMD EPYC 9755).", "HSE06 single points in our DFT code, with a search for lower electronic states (96 atoms): 38 s on one H100.", "r²SCAN+rVV10 single points in our DFT code, with a search for lower electronic states and Berry phases (96 atoms): 506 s on 8 vCPUs (AMD EPYC 9755).", "r²SCAN single points in our DFT code, with a search for lower electronic states and Berry phases (96 atoms): 504 s on 8 vCPUs (AMD EPYC 9755).", "PBEsol single points in our DFT code, with a search for lower electronic states and Berry phases (96 atoms): 149 s on 8 vCPUs (AMD EPYC 9755).", "LDA single points in our DFT code, with a search for lower electronic states and Berry phases (96 atoms): 96 s on 8 vCPUs (AMD EPYC 9755)."]}